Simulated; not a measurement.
{"formula": "LaNiO2", "space_group": "P4/mmm", "property": "relaxed structure and ground state", "method": {"name": "B3LYP", "program": "dft", "in_general": "The crystal is relaxed with density functional theory in a plane-wave PAW code, using B3LYP, a hybrid functional that was fitted to molecules, with a fifth of exact exchange, with spin. DFT starts from a learned potential's guess (PET-MAD or PET-OMat) where that lies near the starting structure, and from the starting structure too where the guess goes far. A few collinear magnetic orders are tried wherever a moment survives, and the relaxation keeps the starting symmetry unless such an order lowers it. All this is at 0 K, for perfectly ordered crystals, without zero-point energy, spin–orbit coupling, a Hubbard U or long-range dispersion forces. Here r²SCAN relaxes each crystal first and searches its magnetic orders. B3LYP then relaxes it again on a coarser k-mesh, and its energy is corrected to the usual mesh by the change that r²SCAN shows between the two. In HSE06, where we tested it, that leaves an error of about 2 meV per atom in an insulator, and up to 20 in a metal. Where both functionals give a crystal no moments and a gap of over 0.15 eV, and r²SCAN shows that the coarser mesh displaces its structure, that is corrected in the same way.", "caveats": ["Elemental Ni's magnetic order and energy are in doubt, since its d orbitals have several states. In our tests in HSE06, a ferromagnet of lower symmetry lay 0.05 eV per atom below the cubic one that was compared."]}, "notes": ["B3LYP began from r²SCAN's result, and ran on a coarser k-mesh. Its energy is corrected to the usual mesh by the change that r²SCAN shows between the two, which in a metal leaves it uncertain by 5 to 20 meV per atom.", "Elemental Ni's magnetic order and energy are in doubt, since its d orbitals have several states. In our tests in HSE06, a ferromagnet of lower symmetry lay 0.05 eV per atom below the cubic one that was compared."], "caution": "Some of these results are doubtful; see the notes after them.", "values": {"volume_Å3_per_atom": 13.64, "density_g_per_cm3": 6.99, "formation_energy_eV_per_atom": -2.564, "magnetic_order": "antiferromagnetic", "net_spin_moment_μB_per_formula_unit": 0.0, "largest_atomic_spin_moment_μB": 0.95}, "structure": {"cell": {"a": 4.018, "c": 3.378}, "sites": [["La", "1a", 0, 0, 0], ["Ni", "1d", 0.5, 0.5, 0.5], ["O", "2e", 0, 0.5, 0.5]], "relaxed_in": "B3LYP", "starting_structure": "a calculated one from the Materials Project", "before_relaxation": {"space_group": "P4/mmm", "cell": {"a": 4.002, "c": 3.339}, "sites": [["La", "1a", 0, 0, 0], ["Ni", "1d", 0.5, 0.5, 0.5], ["O", "2e", 0, 0.5, 0.5]]}}, "notes_on_the_results": {"notes": ["Relaxed LaNiO₂: space group P4/mmm, 4 atoms in the primitive cell, 13.64 Å³ per atom, 6.99 g/cm³", "Neighbours: La has 8 O at 2.62 Å and 8 Ni at 3.31 Å [LaO₈ cube]. Ni has 4 O at 2.01 Å and 8 La at 3.31 Å. O has 2 Ni at 2.01 Å (180° apart) and 4 La at 2.62 Å. The shortest La–La distance is 3.38 Å and Ni–Ni 3.38 Å.", "Formation energy: −2.564 eV per atom, from double hcp La (space group P6_3/mmc), ferromagnetic fcc Ni (space group Fm-3m) and O₂ molecules.", "Magnetism: undecided, since B3LYP can't rank its best parallel and opposed orders. The results here are for the one that is antiferromagnetic, with no net moment. Spins are parallel out to 3.38 Å, and opposed in all of the Ni–Ni pairs at 4.02 Å and in all at 5.25 Å. The spins form alternating (110) layers, 2.8 Å apart. The pairs that O bridges at over 140° are Ni–O–Ni at 4.02 Å (180°), all opposed. The moments within atomic spheres, whose radii are about 0.4 of each atom's shortest bond and so grow with it, are Ni ±0.95 μB. r²SCAN searched the magnetic orders from ten collinear starts, and its best with opposed spins was then relaxed in B3LYP, as were parallel spins. In B3LYP it lies 70 meV per Ni below them, give or take 80 on these k-meshes, which is too little to rank them. The order that can't be ranked against this one has a net moment. In r²SCAN itself, the best order with opposed spins lies 76 meV per Ni below parallel spins.", "r²SCAN had relaxed the crystal to 13.14 Å³ per atom.", "Band gap (B3LYP): not settled. The run ends with no gap, but an unscreened hybrid keeps a slight overlap of bands that its start had, so a gap of a few tenths of an eV isn't ruled out."]}, "run_times": {"this_calculation": ["r²SCAN single point, 18 runs: from 3 s (4 atoms, 160 k-points, spin-polarised) to 46 s (4 atoms, 3,744 k-points, spin-polarised) on 4 vCPUs, summing to 5.5 min.", "r²SCAN relaxation (4 atoms, 686 k-points, spin-polarised, 6 steps): 4 s on one H100 GPU.", "r²SCAN relaxation (4 atoms, 4,056 k-points, spin-polarised, 5 steps): 32 s on 4 vCPUs (Intel Xeon 6975P-C).", "r²SCAN relaxation (8 atoms, 350 k-points, spin-polarised, 5 steps): 7 s on 16 vCPUs (AMD EPYC).", "r²SCAN+U single point, 18 runs: from 4 s (4 atoms, 160 k-points, spin-polarised) to 29 s (8 atoms, 882 k-points, spin-polarised) on 4 vCPUs, summing to 3.1 min.", "r²SCAN+U search for the lowest filling of the orbitals, 2 runs (spin-polarised, light settings): 3 s (8 atoms, 45 k-points) and 7 s (4 atoms, 54 k-points) on 4 vCPUs.", "B3LYP single point, 5 runs (spin-polarised): from 91 s (4 atoms, 432 k-points) to 5.4 min (8 atoms, 216 k-points) on 16 vCPUs, summing to 17 min.", "PBEsol+U single point, 4 runs (spin-polarised): from 5 s to 6 s (both of those: 8 atoms, 45 k-points) on 4 vCPUs (Intel Xeon), summing to 21 s.", "PBEsol+U search for the lowest filling of the orbitals, 2 runs (spin-polarised, light settings): 7 s (4 atoms, 54 k-points) and 8 s (8 atoms, 45 k-points) on 4 vCPUs (Intel Xeon).", "B3LYP relaxation, 3 runs (spin-polarised, 6 steps): from 6.5 min to 18 min (both of those: 4 atoms, 432 k-points) on 16 vCPUs, summing to 32 min.", "Together these used 14 vCPU-hours and 4 s of an H100."]}}